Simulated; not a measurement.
{"formula": "C7H13O8N", "space_group": "P1", "property": "orbital make-up of the electronic states", "method": {"name": "r²SCAN+rVV10, with Löwdin's projections of the states", "program": "our DFT code", "known_error": "In our tests on 61 crystals, our DFT code and VASP agreed within 0.05 eV on a centre and 1 point on a share nine times in ten, but another choice of orbitals often changes a share by 10 to 60% of itself, and typically moves a centre by 0.1 eV, or by 0.3 for an early metal's d and 0.7 for a metal's p."}, "notes": ["Our DFT code projects the states on free atoms' orbitals, made orthogonal by Löwdin's method, and our own script averages over energy, so counts and shares are approximate.", "A shell's centre is the mean energy of the middle 80% of its filled states, over all its element's atoms, and its marks are the means around their 10% and 90% points. Its count includes its share of the bonds, so a formally empty shell has one too.", "Energies are from the valence-band top, and states are counted down to −12 eV. A shell may have gaps between its marks, so its centre is a mean and needn't be a level. Weight in a distant band can pull a mark far out, and the centre too.", "The shares of the highest filled and the lowest empty state are means over any states that are degenerate with them. Those within 0.3 eV can differ, since a flatter band nearby can outweigh that state.", "The rest of the states lies in shells that aren't named, such as most elements' outer s, or in no orbital, as between the atoms.", "The remaining notes are on the crystal's structure and ground state.", "The gap in r²SCAN+rVV10 is typically 20 to 30% too narrow, by our tests."], "caution": "Some of these results are doubtful; see the notes after them.", "structure": {"cell": {"a": 4.902, "b": 6.358, "c": 8.197, "alpha": 77.64, "beta": 80.49, "gamma": 80.97}, "sites": [["C", "1a", 0, 0, 0], ["C", "1a", 0.0432, 0.4085, 0.5846], ["C", "1a", 0.5962, 0.5121, 0.134], ["C", "1a", 0.6592, 0.822, 0.6239], ["C", "1a", 0.7455, 0.1586, 0.0455], ["C", "1a", 0.8473, 0.3512, 0.0927], ["C", "1a", 0.929, 0.8098, 0.5068], ["H", "1a", 0.1012, 0.8272, 0.5694], ["H", "1a", 0.1045, 0.2667, 0.5266], ["H", "1a", 0.1667, 0.6074, 0.3605], ["H", "1a", 0.184, 0.2154, 0.1933], ["H", "1a", 0.209, 0.4347, 0.6478], ["H", "1a", 0.264, 0.6781, 0.0421], ["H", "1a", 0.4483, 0.9902, 0.784], ["H", "1a", 0.5853, 0.9091, 0.1912], ["H", "1a", 0.6439, 0.2192, 0.932], ["H", "1a", 0.8302, 0.5783, 0.3876], ["H", "1a", 0.8522, 0.3884, 0.6713], ["H", "1a", 0.9113, 0.9422, 0.3976], ["H", "1a", 0.9712, 0.4318, -0.0208], ["O", "1a", 0.0087, 0.8077, 0.0836], ["O", "1a", 0.1794, 0.0763, 0.8859], ["O", "1a", 0.4473, 0.5727, 0.0116], ["O", "1a", 0.4848, 0.7019, 0.6327], ["O", "1a", 0.5399, 0.5753, 0.2696], ["O", "1a", 0.5521, 0.066, 0.1803], ["O", "1a", 0.6365, 0.9775, 0.7096], ["O", "1a", 1.0005, 0.2889, 0.2297], ["N", "1a", 0.9898, 0.6004, 0.4484]], "relaxed_in": "r²SCAN+rVV10", "starting_structure": "a measured one from the Crystallography Open Database"}, "values": {"filled_shells": {"C 2p": {"electrons_per_atom": 2.4, "centre_eV": -5.12, "lower_mark_eV": -8.7, "upper_mark_eV": -2.0}, "H 1s": {"electrons_per_atom": 0.6, "centre_eV": -5.69, "lower_mark_eV": -10.4, "upper_mark_eV": -2.4}, "O 2p": {"electrons_per_atom": 4.7, "centre_eV": -3.18, "lower_mark_eV": -7.6, "upper_mark_eV": -0.3}, "N 2p": {"electrons_per_atom": 3.7, "centre_eV": -6.69, "lower_mark_eV": -10.2, "upper_mark_eV": -3.3}}, "shares_within_0.3_eV_of_the_valence_band_top_percent": {"O 2p": 80, "C 2p": 14, "H 1s": 3, "the rest": 3}, "shares_within_0.3_eV_of_the_conduction_band_bottom_percent": {"C 2p": 53, "O 2p": 32, "H 1s": 8, "the rest": 7}, "shares_of_the_highest_filled_state_percent": {"O 2p": 75, "C 2p": 19, "H 1s": 1, "N 2p": 1, "the rest": 4}, "shares_of_the_lowest_empty_state_percent": {"C 2p": 52, "O 2p": 32, "H 1s": 9, "the rest": 6}}, "ground_state": {"method": "r²SCAN+rVV10", "program": "our DFT code", "energy_above_hull_meV_per_atom": 149, "magnetic_order": "none"}, "notes_on_the_results": {"notes": ["What a shell has below the lowest energy that is counted, as in the 2s bands of N, O and F, is left out, so its count can be short. That limit may run through a band here, so the marks and centres of H 1s and N 2p may depend on it."]}, "run_times": {"this_property": ["Our DFT code, r²SCAN+rVV10 single point with density of states (29 atoms, 96 k-points, 756-point k-mesh for the density of states): 79 s on 16 vCPUs (AMD EPYC)."]}}